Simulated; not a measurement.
{"formula": "SrNb2O6", "space_group": "C2/m", "property": "spin–orbit splittings at the band edges", "method": {"name": "r²SCAN with spin–orbit coupling", "program": "dft", "known_error": "In our tests on 11 semiconductors with no atom heavier than tellurium, r²SCAN's split-off energies were typically 5% under the measured ones (in Carrier and Wei, arXiv:cond-mat/0403409), while its gaps are usually too narrow, and its spin splittings have had only one test against measurement (Sakano et al., arXiv:1205.3005)."}, "notes": ["The bands, and so the gap, were made self-consistent with spin–orbit coupling, with no atom moved.", "The crystal has an inversion, which with time reversal keeps every level twofold, so no band's spins are split.", "Coordinates of k are in the reciprocal axes of the conventional cell.", "The remaining notes are on the crystal's structure and ground state.", "In a wide-gap oxide of Ti, V, Nb, Ta, Mo or W, the gap in r²SCAN is typically 0 to 15% below the measured edge of absorption, by our tests."], "structure": {"cell": {"a": 9.989, "b": 3.868, "c": 7.539, "beta": 114.58}, "sites": [["Sr", "2a", 0, 0, 0], ["Nb", "4i", 0.1776, 0, 0.6214], ["O", "4i", 0.0153, 0, 0.6775], ["O", "4i", 0.3, 0, 0.4342], ["O", "4i", 0.3266, 0, 0.8626]], "relaxed_in": "r²SCAN", "starting_structure": "a calculated one from the Alexandria database"}, "values": {"r²SCAN_gap_without_the_coupling_eV": 4.12, "r²SCAN_gap_with_the_coupling_eV": 4.12, "valence_top_at": "zone-boundary point k = (1, 0, 0)", "conduction_bottom_at": "zone-boundary point k = (1, 0, 0)", "valence_spin_splitting_meV": 0, "valence_spin_splitting_coefficient_α_eV_Å": 0, "conduction_spin_splitting_meV": 0, "conduction_spin_splitting_coefficient_α_eV_Å": 0}, "measured": ["Measured on SrNb2O6 (P21/c): band gap 4.18 eV (powder, UV-vis diffuse reflectance absorption edge)."], "ground_state": {"method": "r²SCAN", "program": "dft", "energy_above_hull_meV_per_atom": 23, "magnetic_order": "none"}, "notes_on_the_results": {"notes": ["Without the coupling, neither edge is a threefold level that lies clear of the other bands, so no split-off energy is given.", "The remaining notes are on the crystal's structure and ground state.", "The crystal lies 23 meV per atom above another structure of this formula, a measured one (COD 1530911) in space group P2_1/c."]}, "run_times": {"this_property": ["r²SCAN+SOC single point with band energies (9 atoms, 72 k-points, with a search for the band edges over many further k-points): 8 s on 16 vCPUs (AMD EPYC)."]}}